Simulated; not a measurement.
{"formula": "Sr2Tc2Ge2N", "space_group": "C2/m", "property": "electric field gradients and quadrupole couplings", "method": {"name": "r²SCAN", "program": "dft", "known_error": "In our tests on 74 crystals, 83 quadrupole couplings of various elements lay typically 10% from the measured ones, and within 25% four times in five, though small ones can be far off."}, "notes": ["The gradients are for atoms at rest. Vzz is the tensor's principal value of largest size. A coupling is the size of eQVzz/h, for the isotope's tabulated quadrupole moment Q (Stone, IAEA, INDC(NDS)-0833, 2021)."], "caution": "Some of these results are doubtful; see the notes after them.", "structure": {"cell": {"a": 11.408, "b": 4.014, "c": 7.49, "beta": 124.05}, "sites": [["Sr", "4i", 0.4382, 0, 0.6932], ["Tc", "4i", 0.1856, 0, 0.0658], ["Ge", "4i", 0.1775, 0, 0.7271], ["N", "2a", 0, 0, 0]], "relaxed_in": "r²SCAN", "starting_structure": "a guess, made by putting other elements into another crystal's structure, and relaxing or resizing it with learned potentials"}, "values": {"sites": {"Sr": {"Vzz_1e21_V_per_m2": -2.54, "asymmetry": 0.0, "isotope": "87Sr", "quadrupole_coupling_size_MHz": 18.7, "highest_NQR_line_MHz": 3.12}, "Tc": {"Vzz_1e21_V_per_m2": -6.5, "asymmetry": 0.11, "isotope": "99Tc", "quadrupole_coupling_size_MHz": 20.3, "highest_NQR_line_MHz": 3.38}, "Ge": {"Vzz_1e21_V_per_m2": 7.25, "asymmetry": 0.09, "isotope": "73Ge", "quadrupole_coupling_size_MHz": 34.4, "highest_NQR_line_MHz": 5.73}, "N": {"Vzz_1e21_V_per_m2": -3.24, "asymmetry": 0.76, "Vzz_axis": "towards a neighbouring Tc", "isotope": "14N", "quadrupole_coupling_size_MHz": 1.6, "highest_NQR_line_MHz": 1.5}}}, "ground_state": {"method": "r²SCAN", "program": "dft", "energy_above_hull_meV_per_atom": 0, "magnetic_order": "none"}, "notes_on_the_results": {"notes": ["By Löwdin's projections, N's p orbital along the axis of Vzz holds 1.33 electrons, and the two across it 1.34 each on average. These counts move charge from anions to cations, so they compare only between sites with like neighbours, and to about 0.03 electron. In our tests an imbalance of under 0.2 electron followed the gradient poorly.", "At Sr, Tc and Ge, a coarser mesh of k-points may change the gradient by up to a quarter, or by 0.04 × 10²¹ V/m² where it is small."]}, "run_times": {"this_property": ["r²SCAN single point with electric field gradients, 2 runs (7 atoms): 16 s (3,267 k-points) and 24 s (1,536 k-points) on 16 vCPUs.", "r²SCAN single point (7 atoms, 672 k-points): 6 s on 16 vCPUs (AMD EPYC).", "Together these used 12 vCPU-minutes."]}}